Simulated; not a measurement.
{"formula": "Ca8AuP5", "space_group": "I-4", "property": "electric field gradients and quadrupole couplings", "method": {"name": "r²SCAN", "program": "dft", "known_error": "These runs use's own PAW data, which differ from the ground state's."}, "notes": ["The gradients are for atoms at rest. Vzz is the tensor's principal value of largest size. A coupling is the size of eQVzz/h, for the isotope's tabulated quadrupole moment Q (Stone, IAEA, INDC(NDS)-0833, 2021). A site's number counts its element's sites in the structure's order.", "Spin–orbit coupling is left out, which can move the gradients at and beside Au. In our tests it moved some heavy elements' by next to nothing, and Bi's in Bi₂Se₃ by over half.", "The remaining notes are on the crystal's structure and ground state.", "The gap in r²SCAN is typically 20 to 30% too narrow, by our tests.", "With spin–orbit coupling a gap in r²SCAN is usually too narrow, so it needn't be nearer the real one than the gap without."], "structure": {"cell": {"a": 8.809, "c": 8.7}, "sites": [["Ca", "8g", 0.0695, 0.1911, 0.3175], ["Ca", "8g", 0.0741, 0.3339, 0.9432], ["Au", "2a", 0, 0, 0], ["P", "2c", 0, 0.5, 0.25], ["P", "8g", 0.1355, 0.2524, 0.6304]], "relaxed_in": "r²SCAN", "starting_structure": "a guess, made by putting other elements into another crystal's structure, and relaxing or resizing it with learned potentials"}, "values": {"sites": {"Ca1": {"Vzz_1e21_V_per_m2": 1.14, "asymmetry": 0.5, "isotope": "43Ca", "quadrupole_coupling_size_MHz": 1.13, "highest_NQR_line_MHz": 0.235}, "Ca2": {"Vzz_1e21_V_per_m2": 2.78, "asymmetry": 0.6, "isotope": "43Ca", "quadrupole_coupling_size_MHz": 2.74, "highest_NQR_line_MHz": 0.565}, "Au": {"Vzz_1e21_V_per_m2": -3.02, "asymmetry": 0.0, "Vzz_axis": "along c", "isotope": "197Au", "quadrupole_coupling_size_MHz": 40.0, "highest_NQR_line_MHz": 20.0}, "P1": {"Vzz_1e21_V_per_m2": 2.56, "asymmetry": 0.0}, "P2": {"Vzz_1e21_V_per_m2": 3.15, "asymmetry": 0.67}}}, "ground_state": {"method": "r²SCAN", "program": "dft", "energy_above_hull_meV_per_atom": 0, "magnetic_order": "none"}, "notes_on_the_results": {"notes": ["By Löwdin's projections in the DFT code, Au's d orbitals hold 9.78 electrons, and dxy + dx²−y² − (dxz + dyz)/2 − dz² is −0.01, with z along the axis of Vzz. These counts move charge from anions to cations, so they compare only between sites with like neighbours, and to about 0.03 electron. A positive imbalance makes Vzz more positive, but uneven p orbitals, which aren't counted, often outweigh it.", "The gradient at Au is less sure than the known error says. Those of linear gold(I) were 11 to 38% too small, and those of square-planar gold(III) up to 1.9 mm/s off, most of all where the measured one is near zero."]}, "run_times": {"this_property": ["r²SCAN single point with electric field gradients (14 atoms, 108 k-points): 29 s on 4 vCPUs (Intel Xeon).", "r²SCAN single point (14 atoms, 108 k-points): 27 s on 4 vCPUs (AMD EPYC).", "Together these used 3.7 vCPU-minutes."]}}